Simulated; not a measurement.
{"material": "amorphous SiO₂/largely crystalline HfO₂ with an oxide layer of 75% Sr and 25% In", "family": "dipole layers between amorphous silica and largely crystalline hafnia", "design": {"dopant": "Sr", "codopant": "In", "share": 25}, "added_cations_1e14_per_cm2": {"In": 1.81, "Sr": 5.44}, "method": "Learned potentials made this structure. NEP89 quenched the two films, and PET-MAD relaxed them, and then, with every mass set to 25 u, melted the middle of the stack at 5000 K, held it at 3200 K for 4.5 ps, cooled it to 1400 K in 9 ps and then to 100 K, and relaxed it. r²SCAN at 500 eV (PAW, Γ point, dipole correction) then relaxed it for up to 12 steps, towards 0.12 eV/Å. Atoms tagged 0 stayed where the potentials put them, and those tagged 2 moved as one body. The undoped stacks' and crystalline oxides' values were calculated beforehand in the DFT code, with the same PAW files. A threshold shift is the vacuum step of a blank, which is the same stack with a layer of HfO₂, less this stack's.", "check_against_measurements": "This method missed its check: for six elements, differences between mean shifts were 0.32 V off, where 0.25 was allowed and predicting no change gives 0.44. That supports a large change's direction, and not its size. The other quantities are unchecked. No measured shift was compared for In. Measured with Sr alone, in other stacks: the most negative of five caps of unknown dose (Kirsch et al., Applied Physics Letters, 2008), whose shifts were 0.25 to 0.6 V in size (Sivasubramani et al., VLSI Symposium 2007).", "limits": "There is no silicon channel, gate metal or fixed charge, and the layer was put at the interface by hand. The potentials have no explicit long-range electrostatics. PET-MAD's energies favour large dipoles more than r²SCAN's do, so it probably exaggerates differences between layers. The slab's free faces can set its gap. The melt's height is fixed by an assumed volume for each oxide, which the added thickness mostly repeats.", "note": "This is one small glass. Its step scatters from glass to glass by 0.6 to 1.2 V, depending on the layer, so only the mean of many is a prediction. A state's shares are as the DFT code divides it among the atoms, and another division would give other shares.", "zero_of_the_shifts": "The blank only adds HfO₂ to HfO₂, which should shift nothing, yet its vacuum step lies 0.26 ± 0.05 V from that of the stack with no layer, for an unknown cause. So the zero of these shifts is unsure by about that much, and those from the blank were mostly more negative than the measured ones.", "threshold_shift_of_all_cells_V": {"mean": -1.067, "standard_error": 0.08, "cells": 127, "mean_from_the_stack_with_no_layer": -0.805}, "r2SCAN": {"vacuum_step_hafnia_less_silica_eV": -1.589, "slab_gap_eV": 4.101, "highest_filled_state_shares": {"O": 0.96, "Si": 0.03, "Hf": 0.0, "In": 0.01, "Sr": 0.01}, "lowest_empty_state_shares": {"O": 0.57, "Si": 0.05, "Hf": 0.06, "In": 0.24, "Sr": 0.08}, "threshold_shift_V": 0.444, "largest_force_left_eV_per_angstrom": 0.084, "dopants": {"In": {"effective_coordination_number": 4.04, "oxygen_bond_angstrom": 2.059, "share_of_its_oxygens_on_Si": 0.5, "share_of_its_oxygens_on_Hf": 0.5}, "Sr": {"effective_coordination_number": 5.57, "oxygen_bond_angstrom": 2.533, "share_of_its_oxygens_on_Si": 0.56, "share_of_its_oxygens_on_Hf": 0.52}}, "Si_O_Si_bridges": 40, "oxygens_on_one_Si": 16, "O_O_bonds": 0}, "structure_from_the_learned_potentials": {"cell_angstrom": [10.5, 10.5, 29.0], "elements": "O O O O O O O O O Si O O Si Si O Si Si Si O O O O O O O Si O O O O O Si O O O O O O O O O O Si Si Si O Si O O O Si O O O Si Si O O Si Si Si O Si O Si Si O O Si O Si Si O Hf O O Hf Hf Hf O O Hf Hf O O O O Hf O O O O Hf Hf Hf Hf Hf O O O O Hf Hf O O O Hf O Hf O O O Hf Hf O O Hf O O Hf O Hf O O O Hf Hf O O O O O O Hf O O O O O O O O O O O O In Sr O Sr Sr O O In O O Sr O Sr O Sr", "tags": "01101110110101000101001000100111001000011100110111111101000100000100111121112212122111121122111111222112222212221121222222121221111122122212111111111111111111111", "positions_angstrom": [[2.528, 2.356, 7.839], [3.422, 9.672, 13.591], [9.568, 0.668, 10.469], [9.384, 2.866, 5.566], [4.844, 1.403, 13.792], [0.546, 6.293, 12.319], [8.96, 9.98, 13.901], [5.701, 1.542, 8.225], [2.81, 3.594, 12.312], [2.364, 8.642, 9.571], [9.777, 0.232, 5.836], [2.238, 7.987, 11.051], [1.121, 2.605, 8.613], [8.452, 0.982, 14.413], [4.651, 5.591, 5.297], [5.046, 5.304, 8.451], [5.757, 1.38, 6.612], [10.169, 9.889, 9.739], [10.267, 6.33, 7.652], [7.046, 0.622, 15.243], [6.161, 8.542, 7.954], [0.676, 4.146, 8.457], [5.304, 7.839, 13.314], [8.3, 8.687, 6.285], [2.06, 7.514, 8.437], [2.782, 2.344, 6.221], [4.02, 2.412, 10.175], [6.246, 7.569, 5.511], [6.214, 5.723, 7.419], [9.667, 8.618, 10.597], [1.304, 9.861, 9.488], [1.497, 7.604, 12.426], [2.756, 3.814, 5.533], [6.211, 10.37, 6.137], [6.631, 1.974, 10.63], [10.495, 1.789, 7.772], [9.468, 9.701, 8.291], [2.093, 6.323, 6.128], [4.251, 1.66, 5.999], [3.908, 9.107, 9.318], [1.384, 2.424, 10.216], [6.003, 8.285, 10.73], [6.706, 8.83, 6.457], [8.045, 3.649, 6.153], [3.884, 8.205, 14.009], [2.862, 0.999, 11.924], [3.29, 5.213, 6.115], [5.911, 5.665, 11.89], [8.086, 1.806, 13.102], [4.736, 6.636, 9.291], [3.353, 0.765, 13.427], [5.677, 4.054, 9.239], [2.266, 1.459, 14.404], [0.649, 8.828, 13.061], [1.117, 7.121, 7.166], [5.528, 1.234, 15.332], [1.428, 1.684, 5.572], [7.371, 4.934, 5.325], [9.78, 4.975, 8.418], [2.759, 2.457, 11.176], [6.162, 5.963, 5.814], [6.855, 2.518, 6.176], [9.676, 9.382, 6.72], [8.59, 4.231, 7.593], [10.389, 1.69, 6.14], [5.242, 8.17, 9.267], [3.717, 4.89, 7.646], [0.492, 8.458, 6.475], [6.207, 7.193, 12.057], [9.231, 5.179, 9.941], [5.527, 2.455, 9.587], [10.181, 8.991, 14.363], [3.556, 9.056, 23.703], [1.893, 1.335, 19.552], [5.358, 10.082, 18.328], [5.603, 5.198, 17.844], [1.807, 2.655, 23.273], [1.808, 7.904, 23.271], [5.372, 6.471, 16.233], [7.059, 6.615, 23.64], [3.484, 2.454, 19.306], [3.556, 5.24, 22.172], [5.307, 7.903, 23.272], [4.031, 8.138, 15.634], [7.052, 5.256, 15.677], [8.712, 2.667, 17.803], [7.034, 5.277, 20.1], [0.061, 10.491, 22.172], [9.676, 1.582, 15.284], [4.087, 5.258, 15.283], [0.055, 3.806, 23.696], [5.306, 9.371, 21.883], [1.045, 1.158, 15.863], [5.199, 1.199, 19.595], [5.456, 6.437, 19.525], [8.69, 6.429, 16.182], [10.484, 4.034, 17.664], [9.211, 7.481, 17.914], [0.058, 6.616, 23.639], [3.558, 1.366, 23.645], [1.808, 4.12, 21.881], [8.938, 1.317, 19.388], [3.745, 9.334, 17.438], [8.81, 9.374, 21.879], [1.809, 1.393, 21.691], [8.81, 6.645, 21.685], [8.807, 2.653, 23.266], [0.058, 9.058, 23.697], [7.046, 3.694, 17.263], [7.054, 3.804, 23.692], [5.304, 1.392, 21.685], [7.058, 1.364, 23.636], [8.629, 6.42, 19.539], [1.902, 6.435, 19.46], [5.307, 6.642, 21.688], [7.125, 0.52, 20.084], [5.306, 2.654, 23.266], [8.807, 4.123, 21.878], [8.813, 1.395, 21.683], [0.057, 5.239, 22.171], [1.81, 6.642, 21.688], [7.058, 10.488, 22.17], [0.074, 0.148, 20.01], [3.557, 3.807, 23.699], [10.128, 5.016, 15.898], [7.056, 5.24, 22.171], [3.557, 10.489, 22.177], [0.016, 5.723, 19.99], [8.716, 10.453, 17.989], [7.043, 7.769, 19.519], [1.651, 5.184, 17.992], [3.471, 0.028, 20.078], [1.81, 9.368, 21.879], [8.809, 7.906, 23.268], [6.058, 2.636, 18.564], [3.557, 6.615, 23.643], [0.058, 1.365, 23.643], [5.305, 4.121, 21.877], [3.623, 5.616, 20.015], [7.058, 9.056, 23.696], [0.555, 9.672, 15.556], [2.034, 0.361, 17.614], [9.639, 7.58, 14.873], [2.273, 8.132, 18.523], [4.742, 7.55, 17.964], [2.681, 7.189, 13.508], [7.193, 9.124, 17.931], [8.824, 2.804, 11.021], [0.313, 2.6, 19.206], [7.66, 10.164, 11.623], [5.214, 3.989, 13.374], [1.32, 2.989, 16.561], [8.535, 5.113, 17.953], [9.302, 6.764, 11.257], [7.004, 7.775, 16.352], [4.433, 0.348, 16.11], [3.615, 3.72, 17.322], [7.769, 7.513, 12.383], [1.672, 4.832, 14.243], [5.74, 2.767, 15.856], [0.223, 9.199, 17.975]]}, "structure_after_r2SCAN": {"cell_angstrom": [10.5, 10.5, 29.0], "elements": "O O O O O O O O O Si O O Si Si O Si Si Si O O O O O O O Si O O O O O Si O O O O O O O O O O Si Si Si O Si O O O Si O O O Si Si O O Si Si Si O Si O Si Si O O Si O Si Si O Hf O O Hf Hf Hf O O Hf Hf O O O O Hf O O O O Hf Hf Hf Hf Hf O O O O Hf Hf O O O Hf O Hf O O O Hf Hf O O Hf O O Hf O Hf O O O Hf Hf O O O O O O Hf O O O O O O O O O O O O In Sr O Sr Sr O O In O O Sr O Sr O Sr", "tags": "01101110110101000101001000100111001000011100110111111101000100000100111121112212122111121122111111222112222212221121222222121221111122122212111111111111111111111", "positions_angstrom": [[2.528, 2.356, 7.839], [3.528, 9.452, 13.33], [9.544, 0.635, 10.479], [9.384, 2.866, 5.566], [4.975, 1.126, 13.576], [0.584, 6.143, 12.186], [9.029, 9.854, 13.746], [5.701, 1.542, 8.225], [2.859, 3.434, 12.305], [2.387, 8.621, 9.57], [9.777, 0.232, 5.836], [2.349, 7.84, 10.987], [1.121, 2.605, 8.613], [8.526, 0.828, 14.328], [4.651, 5.591, 5.297], [5.046, 5.304, 8.451], [5.757, 1.38, 6.612], [10.149, 9.851, 9.752], [10.267, 6.33, 7.652], [7.13, 0.403, 15.154], [6.161, 8.542, 7.954], [0.676, 4.146, 8.457], [5.326, 7.523, 13.282], [8.3, 8.687, 6.285], [2.06, 7.514, 8.437], [2.782, 2.344, 6.221], [4.012, 2.452, 10.099], [6.246, 7.569, 5.511], [6.214, 5.723, 7.419], [9.586, 8.567, 10.546], [1.292, 9.808, 9.56], [1.542, 7.437, 12.308], [2.756, 3.814, 5.533], [6.211, 10.37, 6.137], [6.593, 1.992, 10.654], [10.495, 1.789, 7.772], [9.468, 9.701, 8.291], [2.093, 6.323, 6.128], [4.251, 1.66, 5.999], [3.924, 9.116, 9.316], [1.38, 2.379, 10.206], [6.012, 8.21, 10.729], [6.706, 8.83, 6.457], [8.045, 3.649, 6.153], [3.904, 8.011, 13.882], [2.965, 0.851, 11.728], [3.29, 5.213, 6.115], [6.098, 5.517, 11.724], [8.099, 1.722, 13.082], [4.715, 6.632, 9.281], [3.461, 0.548, 13.218], [5.704, 4.055, 9.211], [2.394, 1.219, 14.216], [0.693, 8.702, 12.848], [1.117, 7.121, 7.166], [5.609, 1.031, 15.14], [1.428, 1.684, 5.572], [7.371, 4.934, 5.325], [9.78, 4.975, 8.418], [2.778, 2.364, 11.115], [6.162, 5.963, 5.814], [6.855, 2.518, 6.176], [9.676, 9.382, 6.72], [8.59, 4.231, 7.593], [10.389, 1.69, 6.14], [5.243, 8.157, 9.262], [3.717, 4.89, 7.646], [0.492, 8.458, 6.475], [6.277, 7.052, 11.987], [9.22, 5.145, 9.931], [5.529, 2.468, 9.564], [10.248, 8.848, 14.162], [3.676, 8.808, 23.424], [1.999, 1.1, 19.295], [5.519, 9.858, 18.092], [5.722, 5.005, 17.57], [1.927, 2.408, 22.994], [1.928, 7.657, 22.992], [5.46, 6.292, 15.975], [7.179, 6.368, 23.36], [3.575, 2.237, 19.12], [3.676, 4.993, 21.893], [5.427, 7.656, 22.992], [4.046, 7.992, 15.497], [7.129, 5.058, 15.389], [8.763, 2.492, 17.637], [7.151, 5.034, 19.821], [0.181, 10.243, 21.893], [9.765, 1.408, 15.184], [4.17, 5.081, 15.082], [0.175, 3.558, 23.417], [5.426, 9.123, 21.604], [1.164, 0.973, 15.666], [5.316, 0.992, 19.318], [5.576, 6.215, 19.258], [8.77, 6.223, 15.914], [10.579, 3.839, 17.419], [9.338, 7.254, 17.652], [0.178, 6.369, 23.36], [3.678, 1.118, 23.366], [1.928, 3.872, 21.602], [9.064, 1.085, 19.125], [3.848, 9.142, 17.298], [8.929, 9.127, 21.6], [1.929, 1.146, 21.412], [8.93, 6.398, 21.406], [8.927, 2.406, 22.987], [0.178, 8.81, 23.418], [7.124, 3.502, 16.986], [7.174, 3.556, 23.413], [5.424, 1.144, 21.406], [7.178, 1.117, 23.357], [8.739, 6.184, 19.26], [2.017, 6.19, 19.196], [5.427, 6.395, 21.408], [7.242, 0.327, 19.809], [5.425, 2.407, 22.987], [8.926, 3.875, 21.599], [8.933, 1.147, 21.404], [0.177, 4.992, 21.892], [1.93, 6.394, 21.409], [7.177, 10.24, 21.891], [0.199, -0.097, 19.749], [3.677, 3.559, 23.42], [10.197, 4.794, 15.643], [7.176, 4.992, 21.892], [3.677, 10.241, 21.898], [0.125, 5.435, 19.699], [8.86, 10.242, 17.718], [7.17, 7.538, 19.239], [1.759, 4.994, 17.69], [3.6, -0.236, 19.759], [1.93, 9.121, 21.6], [8.928, 7.659, 22.988], [6.06, 2.42, 18.208], [3.677, 6.367, 23.364], [0.178, 1.117, 23.364], [5.425, 3.873, 21.598], [3.74, 5.372, 19.735], [7.178, 8.808, 23.417], [0.656, 9.502, 15.334], [2.121, 0.152, 17.38], [9.742, 7.415, 14.65], [2.371, 7.911, 18.328], [4.842, 7.345, 17.742], [2.673, 7.021, 13.437], [7.324, 8.922, 17.656], [8.807, 2.79, 11.012], [0.437, 2.356, 18.905], [7.599, 10.132, 11.562], [5.355, 3.78, 13.166], [1.434, 2.821, 16.309], [8.607, 4.919, 17.659], [9.311, 6.716, 11.248], [7.105, 7.575, 16.095], [4.501, 0.205, 15.956], [3.737, 3.494, 17.108], [7.792, 7.46, 12.384], [1.766, 4.693, 14.158], [5.829, 2.596, 15.55], [0.345, 8.955, 17.694]]}, "run_times": ["melt and quench of 2 cells with the learned potential PET-MAD, 64 runs (161 atoms): 3,834 to 8,552 s each on 4 vCPUs (AMD EPYC).", "r²SCAN relaxation, 128 runs (161 atoms): 103 to 1,333 s each on 16 vCPUs (AMD EPYC, Intel Xeon).", "HSE06 single point, 4 runs (161 atoms): 414 to 574 s each on 16 vCPUs (AMD EPYC)."]}